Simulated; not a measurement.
{"step": "NiCp(NO)* → Ni(NO)* + (Cp)*", "covered_by": "CH3*, 6 in the cell, or 5.2 a nm²", "abbreviations": {"Cp": "cyclopentadienyl, C5H5"}, "face": "NiSi(111)", "about": "Part of a network of reactions for the thermal atomic layer deposition of NiSi on itself. The slab was cut from the crystal at rev-vdW-DF2's lattice (a = 5.156, b = 3.364, c = 5.600 Å), and is 8.2 Å thick, with its lowest 57% of atoms held and Ni and Si outermost. In rev-vdW-DF2 it had the lowest surface energy, by only 1 to 3%, of 39 endings of 9 low-index faces that aren't polar, each in its smallest cell, at chemical potentials midway between those of the film's equilibria with its two neighbouring solids. In rev-vdW-DF2's tests of this slab with Cl, CO and an adatom, a finer k-mesh than the energies' moved an energy of adsorption by up to 0.01 eV (0.8%), a wider cell (where the site was the same) by 0.009 eV (0.7%), and more held layers by 0.03 eV (2.3%), where the percentages are of those energies' mean size.", "method": "Plane-wave PAW DFT in our DFT code. rev-vdW-DF2 made the structures and vibrations, from starts that learned potentials proposed, and r²SCAN+rVV10, optB88-vdW and RPBE are single points on those structures. optB88-vdW is close kin to rev-vdW-DF2, so their agreement shows little. RPBE has no dispersion, so it binds large fragments too weakly, to the slab and to each other. A star marks what is adsorbed. Energies are electronic, with no zero-point energy unless they say so. PET-MAD ran with D3 dispersion. The slab is Ni42Si48, with its lowest 51 atoms held, in a cell of 1.16 nm² by 25 Å, with a dipole correction. Its k-mesh is 2×2 shifted for structures and 3×3 shifted for energies, which are extrapolated from a Gaussian smearing of 0.2 eV. Each energy had a search for lower electronic states. rev-vdW-DF2's also tested for a magnet, and the other methods have spin only where it found one. In a bond or a structure the slab's atoms are marked (s) and the layer's (l), and z is from the slab's highest atom under the layer alone. Atoms count as bonded within 1.22 times the sum of their covalent radii plus 0.1 Å, and hollows of different stacking aren't told apart. Wavenumbers are with the slab held still, so by the reduced mass the stretch of a bond to one of its atoms is too low, by up to about half where that atom is much the lighter. The layer is held still too, so the stretch of a heavy atom's bond to one of its light atoms can be several times too low. The layer's copies are spectators, and whatever the equation names is added to them. Every structure has that same count, which stay whole on the slab but are arranged anew, and its energy is taken against the layer alone, as its own search arranged it, which needn't be the lowest way. What is added can squeeze the spectators into the rest of a small cell, which can cost more than on a wide face at this coverage. Only a metal atom that is added, bare or in a complex, may bond to spectators, and not if one of its ligands is their like. Any other bond to one counts as another species, and so as another step. Whether such a layer would form, or last at a process's temperature, isn't tested here. Each reactant and product is at its lowest found, in a cell of its own with the whole layer. But NiCp(NO)* was sought by landing the free molecule, so a lower form may lie behind a barrier. A path may pass through such a form, and the values still count from the given one.", "the_layer_alone_in_rev-vdW-DF2": {"copies_by_their_bonds": {"C to 1 Si": 6}}, "search": "The learned potential PET-MAD began 32 scans, tried tops in 80 further arrangements of the spectators, and refined the lowest. DFT tried 3 of its lowest paths, and a lower one may exist. Moves between sites, of the spectators too, are taken to be faster than the step.", "known_errors": ["Against 15 barriers of small molecules on Ru, Rh, Ir and NiAl, derived from measurements (three are those of functionals that match molecular beams, one of them RPBE), the mean absolute error was 0.41 eV (46% of the mean size) in rev-vdW-DF2, 0.50 (55%) in r²SCAN+rVV10, 0.35 (39%) in optB88-vdW and 0.16 (18%) in RPBE. On average rev-vdW-DF2 put the 7 from the gas 0.56 eV (77%) too low, the 5 splittings on the surface 0.29 eV (31%) too low and the 3 recombinations 0.28 eV (22%) too high. In rev-vdW-DF2, 29 differences between them of over 0.2 eV (0.87 on average) were 58% off, and 86% had the right sign. So rev-vdW-DF2 missed our pass mark (0.2 eV and 25%, with differences under 50% off and 85% right in sign). RPBE met it. Trends between faces are barely tested. No measured case had a halogen, a precursor or a large ligand, or was on Mo or a silicide.", "In all 26 whole reactions that were checked against tabulated enthalpies (of metal halides, carbonyls and RuO₄), all four methods put the way from the gaseous precursor to the film too far uphill, by a mean 1.6 to 1.9 eV a molecule (47% to 57% of the mean size). Their spread doesn't show this error, and how it's shared among the steps is unknown.", "That check is of clean faces. Among spectators only two values were checked, water's binding among O on Ru and CO's barrier to burning among O on Rh (with 0.44 of a layer, against the measured 0.5), and the mean absolute error was 0.18 eV (20% of the mean size) in rev-vdW-DF2, 0.33 (37%) in r²SCAN+rVV10, 0.18 (21%) in optB88-vdW and 0.27 (30%) in RPBE. These are too few for a pass.", "A lower arrangement may exist. A fragment that is no step's reactant has seldom had such a start.", "Of 161 random states and tops on covered faces, a search twice as long from another seed found one lower by over 0.1 eV for 29 (18%), by 1.12 eV at most, and only a higher one for 25. It found one for 1 of the 2 that had none.", "In 14 random cases with no spin in the narrower cells, VASP's r²SCAN+rVV10 gave the saddles' heights over their two ends within 0.008 eV of this program's on average (1.0% of their mean size), and 0.04 eV at worst."], "outcome": "The top is a saddle that was converged on DFT's forces, with a negative curvature along its mode. DFT relaxations from its two sides gave the structures before and after it. Those could stop at 0.05 eV/Å, so either may be a shelf and no true minimum.", "top_above_the_reactants_eV": {"covered": {"rev-vdW-DF2": 1.81, "r²SCAN+rVV10": 2.16, "optB88-vdW": 1.74, "RPBE": 1.52, "range": "0.64 eV, 35% of their mean size (0.42 eV without RPBE)"}, "clean": {"rev-vdW-DF2": 1.15, "r²SCAN+rVV10": 1.25, "optB88-vdW": 1.18, "RPBE": 1.53}}, "top_above_the_free_molecule_eV": {"covered": {"rev-vdW-DF2": 0.98, "r²SCAN+rVV10": 0.98, "optB88-vdW": 0.81, "RPBE": 2.99, "range": "2.18 eV, 151% of their mean size (0.17 eV without RPBE)", "signs": "agree"}, "clean": {"rev-vdW-DF2": -1.62, "r²SCAN+rVV10": -2.02, "optB88-vdW": -1.68, "RPBE": 0.2}}, "entrance": "PET-MAD pressed the molecule through the layer onto the slab and lifted it off in several ways, and DFT relaxed only the highest point of the lowest one or two, with the height of its centre held and springs that keep its bonds from stretching far, which can raise it. A point whose layer then moved by over 0.8 Å is passed over, so the easiest way in may be lower. It lay 5.3 Å from the slab, and at -0.24 eV against the free molecule in rev-vdW-DF2. So no clear barrier over the gas was seen, but the potential may hide one further in.", "rates": {"about": "By transition-state theory, at kT/h over the highest in free energy of the top and the two sides, with no tunnelling, diffusion or count of equivalent paths. Where two fragments meet, a constant is per site, and is to be multiplied by both coverages. The adsorbate's atoms vibrate harmonically on a rigid slab, with imaginary modes and those under 50 cm⁻¹ raised to that, which understates the entropy of what is loosely bound. They leave out the layer's own vibrations and the entropy of its arrangements. The products apart have no energy here, so no rise to them is counted.", "°C": [200, 300, 400], "forward": {"rev-vdW-DF2_zero_point_change_to_the_top_eV": -0.06, "rev-vdW-DF2_prefactor_over_the_top_at_300_°C_per_s": "7.6e+13", "log10_rate_constant_per_s": {"rev-vdW-DF2": [-4.9, -1.5, 0.8], "r²SCAN+rVV10": [-8.6, -4.6, -1.8], "optB88-vdW": [-4.1, -0.9, 1.4], "RPBE": [-1.8, 1.0, 3.0], "range": [6.8, 5.6, 4.8], "range_without_RPBE": [4.5, 3.7, 3.2]}}, "from_the_gas": {"about": "Of an ideal gas that is trapped at every collision, and then either leaves or takes this step, on 15 sites a nm². It assumes a free way to where the path begins, which may be a ready hole in the layer, so the real chance may be orders of magnitude lower.", "collisions_per_site_and_s_at_10_Pa": [6500.0, 5900.0, 5500.0], "log10_chance_per_collision_if_the_way_in_is_free": {"rev-vdW-DF2": [-14.7, -12.8, -11.4], "r²SCAN+rVV10": [-14.8, -12.8, -11.4], "optB88-vdW": [-12.9, -11.3, -10.1], "RPBE": [-36.1, -30.4, -26.4], "range": [23.2, 19.1, 16.3], "range_without_RPBE": [1.9, 1.5, 1.3]}}}, "in_rev-vdW-DF2": {"apart": {"NiCp(NO)*": "Ni to 3 Si; N to 1 Ni and 2 Si; O to 1 Si"}, "along_the_path": {"before": {"eV_against_the_top_on_the_structures_mesh": -0.05, "parting_Ni1–C4_Å": 2.17, "bonded": "Ni to 1 Ni and 3 Si; C to 1 Ni (×2)"}, "top": {"eV_against_the_top_on_the_structures_mesh": 0.0, "parting_Ni1–C4_Å": 2.45, "bonded": "Ni to 1 Ni and 3 Si; C to 1 Ni"}, "after": {"eV_against_the_top_on_the_structures_mesh": -0.25, "parting_Ni1–C4_Å": 3.49, "bonded": "Ni to 1 Ni and 3 Si; C to 1 Ni"}}, "at_the_top": {"bonds_to_the_slab_Å": {"Ni1–Si(s)": [2.29, 2.31, 2.36], "Ni1–Ni(s)": [2.65], "C2–Ni(s)": [2.21]}, "own_bonds_Å": {"C2–C4": 1.48, "C4–C6": 1.41, "C6–C8": 1.4, "C2–C10": 1.43, "C8–C10": 1.41, "Ni1–N12": 1.72, "N12–O13": 1.19}, "bader_charge_e": -0.67, "bader_charges_e": {"Ni1": 0.01, "C2": -0.14, "C4": -0.14, "C6": -0.04, "C8": -0.06, "C10": -0.08, "N12": 0.03, "O13": -0.44}, "work_function_eV": {"the_layer_alone": 4.12, "with_it": 4.27}, "wavenumbers_cm-1": "66i 67 73 103 107 121 138 152 178 188 234 285 348 509 565 588 678 734 753 785 807 817 878 965 1001 1053 1062 1096 1239 1286 1322 1412 1420 1606 3069 3112 3129 3140 3152", "to_the_nearest_spectators_Å": ["H5–H(l) 2.04", "O13–H(l) 2.28", "H9–H(l) 2.30"], "structure_Å": "Ni1 0.00 0.00 0.96; C2 -0.46 3.33 1.92; H3 0.32 4.09 1.87; C4 -0.18 1.96 2.41; H5 0.82 1.62 2.64; C6 -1.33 1.52 3.08; H7 -1.42 0.57 3.61; C8 -2.33 2.51 3.01; H9 -3.32 2.45 3.46; C10 -1.80 3.63 2.33; H11 -2.25 4.62 2.32; N12 0.45 -1.20 2.11; O13 1.06 -2.18 2.39; Si(s) -1.07 -1.29 -0.69; Ni(s) -1.91 0.90 -0.65; Si(s) 0.19 1.80 -0.48; Si(s) 1.84 -0.41 -0.35; Ni(s) -1.24 3.54 -0.14; H(l) 2.76 1.36 2.06; H(l) -0.47 -3.75 1.75; H(l) -4.79 1.65 1.89"}}, "notes": ["In RPBE the reactant lies above the free molecule at this structure, so barriers and rates from that state mean little there."], "doubts": ["Some of these results are doubtful; see the notes after them."], "notes_on_the_results": {"doubts": ["In rev-vdW-DF2 1 of 6 starts of NiCp(NO)* didn't stay as they were. The lowest of those became NiCpN* + O*, 1.25 eV below the given state, which may be short-lived."]}, "run_times": ["a search for a fragment's layers with the learned potential PET-MAD (154 atoms): 2,962 s on 16 vCPUs (AMD EPYC).", "anneals by molecular dynamics, and relaxations with a learned potential, and not DFT (114 atoms): 121 s on one shared H100.", "relaxations with a learned potential, and not DFT (114 atoms): 2 s on one shared H100.", "rev-vdW-DF2 relaxation of a slab in our DFT code, 5 runs (114 atoms): 107 to 264 s each on 16 vCPUs (AMD EPYC, Intel Xeon).", "rev-vdW-DF2 single point on a slab in our DFT code, with a search for lower electronic states, 3 runs (114 to 127 atoms): 39 to 469 s each on 16 vCPUs (AMD EPYC, Intel Xeon).", "a search for a fragment's poses with the learned potential PET-MAD (103 atoms): 1,452 s on 16 vCPUs (AMD EPYC).", "a search for a step's saddles with the learned potential PET-MAD, 2 runs (103 to 127 atoms): 3,080 to 5,890 s each on 16 vCPUs (AMD EPYC).", "a search for a fragment's poses among spectators with the learned potential PET-MAD (127 atoms): 1,455 s on 16 vCPUs (Intel Xeon).", "rev-vdW-DF2 search for a saddle and its ends in our DFT code, with the learned potential PET-MAD choosing the steps (127 atoms): 1,372 s on 16 vCPUs (AMD EPYC).", "r²SCAN+rVV10 single point on a slab in our DFT code, with a search for lower electronic states, 2 runs (114 to 127 atoms): 171 to 222 s each on 16 vCPUs (AMD EPYC).", "optB88-vdW single point on a slab in our DFT code, with a search for lower electronic states, 2 runs (114 to 127 atoms): 71 to 106 s each on 16 vCPUs (AMD EPYC, Intel Xeon).", "RPBE single point on a slab in our DFT code, with a search for lower electronic states, 2 runs (114 to 127 atoms): 47 to 58 s each on 16 vCPUs (AMD EPYC).", "rev-vdW-DF2 force constants of an adsorbate by finite differences in our DFT code, 3 runs (127 atoms): 594 to 693 s each on 16 vCPUs (Intel Xeon)."]}